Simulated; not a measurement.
{"step": "Mo(NH2)Cl5* → MoCl5* + NH2*", "face": "β-Mo₂N(001)", "about": "Part of a network of reactions for the thermal atomic layer deposition of Mo2N on itself. The slab was cut from the crystal at rev-vdW-DF2's lattice (a = 4.244, c = 7.987 Å), and is 10.3 Å thick, with its lowest 67% of atoms held and Mo and N outermost. In rev-vdW-DF2 it had the lowest surface energy of 12 endings with the film's own formula, of 8 low-index faces that aren't polar, each in its smallest cell. In rev-vdW-DF2's tests of this slab with Cl, CO and an adatom, a finer k-mesh than the energies' moved an energy of adsorption by up to 0.03 eV (1.3%), a wider cell (where the site was the same) by 0.01 eV (0.4%), and more held layers by 0.01 eV (0.6%), where the percentages are of those energies' mean size. In rev-vdW-DF2 3.5% of the bulk crystal's phonon modes are imaginary, down to 125i cm⁻¹, so it may distort, though this slab didn't. By that functional's static energies this ending would take up more N wherever the film is stable, so a lone fragment here binds to a face that would probably be partly covered. Vibrations are taken on a rigid slab, so by the reduced mass the stretch of a bond to one of its N, other than H's, can be a quarter or more too low. The film is taken to be this form of the crystal, though it may grow in another, or be amorphous.", "method": "Plane-wave PAW DFT in our DFT code. rev-vdW-DF2 made the structures and vibrations, from starts that learned potentials proposed, and r²SCAN+rVV10, optB88-vdW and RPBE are single points on those structures. optB88-vdW is close kin to rev-vdW-DF2, so their agreement shows little, and RPBE has no dispersion, so it binds large fragments too weakly. A star marks what is adsorbed. Each fragment is alone in its cell on a clean face, where a film that grows is crowded and rough. Energies are electronic, with no zero-point energy unless they say so. The slab is Mo72N36, with its lowest 72 atoms held, in a cell of 1.08 nm² by 30 Å, with a dipole correction. Its k-mesh is 2×2 shifted for structures and 3×3 shifted for energies, which are extrapolated from a Gaussian smearing of 0.2 eV. Each energy had a search for lower electronic states. rev-vdW-DF2's also tested for a magnet, and the other methods have spin only where it found one. Wavenumbers are with the slab held still, so by the reduced mass the stretch of a bond to one of its atoms is too low, by up to about half where that atom is much the lighter. Reactants and products are each at their lowest found, and apart, from runs that aren't among those timed here. For a metal complex that any cycle doses, a whole silane, H2, O2, O3 and N2O, that is only among the forms in which it lands from the gas. Atoms count as bonded within 1.22 times the sum of their covalent radii plus 0.1 Å, and hollows of different stacking aren't told apart.", "search": "The learned potential PET-MAD began 36 scans and 80 guesses with the bonds half made, and refined the lowest, which it also tried at 24 other places. Another learned potential climbed from 32 copies of the lowest tops. DFT tried 4 of the lowest paths, and a lower one may exist. Moves between sites and conformers are taken to be faster than the step. One calculator jumped between all these structures, which is the likely cause of any warning on its trajectory's energy.", "known_errors": ["Against 15 barriers of small molecules on Ru, Rh, Ir and NiAl, derived from measurements (three are those of functionals that match molecular beams, one of them RPBE), the mean absolute error was 0.41 eV (46% of the mean size) in rev-vdW-DF2, 0.50 (55%) in r²SCAN+rVV10, 0.35 (39%) in optB88-vdW and 0.16 (18%) in RPBE. On average rev-vdW-DF2 put the 7 from the gas 0.56 eV (77%) too low, the 5 splittings on the surface 0.29 eV (31%) too low and the 3 recombinations 0.28 eV (22%) too high. In rev-vdW-DF2, 29 differences between them of over 0.2 eV (0.87 on average) were 58% off, and 86% had the right sign. So rev-vdW-DF2 missed our pass mark (0.2 eV and 25%, with differences under 50% off and 85% right in sign). RPBE met it. Trends between faces are barely tested. No measured case had a halogen, a precursor or a large ligand, or was on Mo or a silicide.", "In all 26 whole reactions that were checked against tabulated enthalpies (of metal halides, carbonyls and RuO₄), all four methods put the way from the gaseous precursor to the film too far uphill, by a mean 1.6 to 1.9 eV a molecule (47% to 57% of the mean size). Their spread doesn't show this error, and how it's shared among the steps is unknown.", "A random 162 steps were searched again on PET-MAD alone, about three times as hard and from another seed. In rev-vdW-DF2 its top was over 0.1 eV lower (about 14% of a typical barrier) in 24, and that much higher in 11. Only 10 of the lower ones were converged saddles that lead to the products, and those were at most 0.5 eV lower.", "As a test of the program alone, VASP made r²SCAN+rVV10 single points on the same structures for 1099 steps of smaller fragments without spin. Its barriers differed from our DFT code's by a mean 0.004 eV (0.6% of their mean size), and by at most 0.03."], "outcome": "On the lowest proposed path DFT couldn't converge this step's saddle, so the barrier is only an estimate, which may be too high or too low. The top is no stationary point: DFT relaxed it with its reacting coordinates held where PET-MAD's path was highest, and with springs on any other bond within the adsorbate that was about to part. ", "reaction_energy_eV": {"rev-vdW-DF2": -2.37, "r²SCAN+rVV10": -2.32, "optB88-vdW": -2.23, "RPBE": -1.94, "range": "0.43 eV, 19% of their mean size (0.14 eV without RPBE)", "signs": "agree"}, "in_rev-vdW-DF2": {"apart": {"Mo(NH2)Cl5*": "Mo to 1 Mo; Cl to 1 Mo (×3); N to 1 Mo", "MoCl5*": "Mo to 4 Mo; Cl to 1 Mo (×4)", "NH2*": "N to 2 Mo"}, "at_the_top": {"bonds_to_the_slab_Å": {"Mo1–Mo(s)": [2.81], "Cl2–Mo(s)": [2.4], "Cl4–Mo(s)": [2.48], "Cl5–Mo(s)": [2.49], "N7–Mo(s)": [2.21, 2.26]}, "own_bonds_Å": {"Mo1–Cl2": 2.57, "Mo1–Cl3": 2.41, "Mo1–Cl4": 2.46, "Mo1–Cl5": 2.85, "Mo1–Cl6": 2.33, "Mo1–N7": 2.16, "N7–H8": 1.05, "N7–H9": 1.03}, "bader_charge_e": -1.58, "bader_charges_e": {"Mo1": 1.52, "Cl2": -0.54, "Cl3": -0.52, "Cl4": -0.54, "Cl5": -0.58, "Cl6": -0.46, "N7": -1.24, "H8": 0.4, "H9": 0.39}, "work_function_eV": {"clean": 4.15, "with_it": 5.71}, "d_band_centre_of_the_bonded_atoms_when_clean_eV": -0.33, "moment_of_the_cell_μB": 1.38, "largest_move_of_a_slab_atom_Å": 0.25, "wavenumbers_cm-1": "36i 33 40 67 88 96 105 133 148 155 163 190 216 232 252 276 299 339 343 387 451 647 825 898 1425 2926 3296", "structure_Å": "Mo1 0.00 0.00 2.56; Cl2 -0.29 2.52 2.15; Cl3 1.01 -1.83 3.75; Cl4 2.37 0.52 2.14; Cl5 -2.84 -0.02 2.24; Cl6 -0.47 0.86 4.67; N7 -0.59 -1.74 1.44; H8 0.08 -2.36 1.95; H9 -1.54 -1.90 1.81; Mo(s) -0.23 -0.32 -0.22; Mo(s) -0.14 2.79 -0.23; Mo(s) 2.84 -0.12 -0.21; Mo(s) -3.21 -0.24 -0.20; Mo(s) -0.25 -3.17 -0.27"}}, "notes": ["Past the top further bonds part, to give MoCl4* + NH2* + Cl*, so the path doesn't end at the equation's products, and any backward rate follows only from detailed balance."], "doubts": ["Some of these results are doubtful; see the notes after them."], "notes_on_the_results": {"doubts": ["Mo(NH2)Cl5* has a moment in r²SCAN+rVV10 that differs from rev-vdW-DF2's by over 2 μB, so that energy may include the slab's own magnetism.", "MoCl5* has a moment in r²SCAN+rVV10 that differs from rev-vdW-DF2's by over 2 μB, so that energy may include the slab's own magnetism.", "The top has a moment in r²SCAN+rVV10 that differs from rev-vdW-DF2's by over 2 μB, so that energy may include the slab's own magnetism."]}, "run_times": ["a search for a fragment's poses with the learned potential PET-MAD (117 atoms): 1,323 s on 16 vCPUs (AMD EPYC).", "a search for a step's saddles with the learned potential PET-MAD (117 atoms): 6,341 s on 16 vCPUs (AMD EPYC).", "rev-vdW-DF2 search for a saddle and its ends in our DFT code, with the learned potential PET-MAD choosing the steps (117 atoms): 21,775 s on 16 vCPUs (Intel Xeon).", "rev-vdW-DF2 relaxation of a slab in our DFT code (108 atoms): 56 s on 16 vCPUs (AMD EPYC).", "rev-vdW-DF2 single point on a slab in our DFT code, with a search for lower electronic states, 2 runs (108 atoms): 44 to 733 s each on 16 vCPUs (AMD EPYC, Intel Xeon).", "r²SCAN+rVV10 single point on a slab in our DFT code, with a search for lower electronic states (108 atoms): 206 s on 16 vCPUs (AMD EPYC).", "optB88-vdW single point on a slab in our DFT code, with a search for lower electronic states (108 atoms): 107 s on 16 vCPUs (Intel Xeon).", "RPBE single point on a slab in our DFT code, with a search for lower electronic states (108 atoms): 61 s on 16 vCPUs (AMD EPYC).", "searches for saddles and their ends with a learned potential, and not DFT (117 atoms): 44 s on one shared H100.", "rev-vdW-DF2 single point on a slab in our DFT code, with a search for lower electronic states (117 atoms): 377 s on 32 vCPUs (AMD EPYC).", "r²SCAN+rVV10 single point on a slab in our DFT code, with a search for lower electronic states (117 atoms): 1,044 s on 32 vCPUs (Intel Xeon).", "optB88-vdW single point on a slab in our DFT code, with a search for lower electronic states (117 atoms): 884 s on 32 vCPUs (Intel Xeon).", "RPBE single point on a slab in our DFT code, with a search for lower electronic states (117 atoms): 810 s on 32 vCPUs (Intel Xeon).", "rev-vdW-DF2 force constants of an adsorbate by finite differences in our DFT code, 2 runs (117 atoms): 1,188 to 1,505 s each on 16 vCPUs (AMD EPYC)."]}